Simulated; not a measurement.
{"film": "amorphous Ga–Zn oxide (Ga:Zn = 1:2)", "defect": "a proton", "series": "Protons in whole cells of amorphous In–Ga–Zn oxides, from film to film", "method": "Plane-wave PAW DFT in our DFT code, at the one k-point (¼, ¼, ¼) and at the film's own fixed lattice. r²SCAN found the structures, with the middle of a smooth cutoff at 330 eV in the searches and then at 540 eV. HSE06, DD-PBE0 and HISS are single points at those structures, at 510 eV. DD-PBE0 has 1/ε∞ = 0.302 of exact exchange, by the film's calculated ε∞, and HISS is a double range-separated hybrid. An even number of electrons was relaxed without spin, and then tested for a lower magnetic state in r²SCAN, but not in the hybrids. \"HSE06, relaxed\" has each structure converged again in HSE06. The search alone was at the k-point (½, ½, ½). A site is named by the metals about its O in the perfect film. The proton was relaxed from three starts on every O, and from more on the lower ones, with no anneal of the film. The hydride was relaxed in holes throughout the cell, and again about the lowest. A minimum or a hop wasn't kept if its atoms that move over 0.5 Å are 20 or more, and form a chain across the cell, and so join their own images. A glass can relax for good when it's disturbed. So at low or limiting minima the defect was undone and the film relaxed, and any gain of over 0.05 eV was added back there, and at each minimum that is nearer to that film than to the first. That test can miss a gain, so a low site may still owe some of its depth to one. It can also find a gain that a form hadn't taken, which puts that form too high. At −1, H was also searched throughout the cell as a hydroxyl beside two electrons that metals trap, mostly by drawing two metals together as the O between them made way. That search was at (¼, ¼, ¼), and passed over any form whose undoing left the glass itself lower. Each such form has its own correction for images. It had no hops, so how fast it arises is unknown. The table's energies are r²SCAN single points at 540 eV on the search's structures. An O's lowest minimum may also be one that the search for hops came upon, and the low sites were searched hardest. The cell's lowest were relaxed again at 540 eV. A linear fit of ours, of the hybrids' energies to interatomic distances, then picked any further minima of charge +1 that a hybrid might put under the lowest, and up to three of those were converged too. One was passed over if it lay in another relaxed film, or if its own or a neighbour's undoing showed a gain in r²SCAN, or by that fit one of over half its depth in a hybrid. No value is the fit's. A formation energy has the Fermi level at the same method's conduction edge, with the atoms at rest, counts O from ½O₂ and H from ½H₂, and has Kumagai and Oba's correction for a charge's images, as the mean over the cell's converged structures at that charge. The level is the Fermi level at which the lowest forms that were found at the two charges tie, wherever they lie in the cell. It's counted from that edge, so one in the gap is negative. Lengths, charges and harmonic wavenumbers are r²SCAN's. In, Ga and Zn count as bonded to O within 2.65, 2.35 and 2.5 Å, and to H within 2.45, 2.2 and 2.25. A bond to O is broken or made if it passes that by 0.15 Å on both sides.", "film's_making": "The film is modelled by 7 cubic, periodic and stoichiometric cells of 156 atoms, with no surface and no hydrogen of their own. A learned potential cooled each from a melt, at 30 K/ps from 1,900 to 700 K, at no pressure. Most compositions were cooled more slowly, but those like this one then tend to crystallise. 1 more of this film's cells was dropped for beginning to crystallise. r²SCAN relaxed the cells to zero pressure, though a cube keeps a shear stress of about 1 GPa, and aged them: it put a vacancy (neutral, and +2) or a proton at each O, or a hydride beside each metal atom, relaxed, undid that and relaxed again, and kept any form that was over 0.04 eV lower with no O–O or metal–metal bond. A wider search can still find lower ones. A sputtered or ALD film isn't made so, and its structure may differ.", "known_errors": "In six cells of different compositions, r²SCAN's search for the proton went on with more starts at every O and about 70% more hops, which lowered the lowest site in one, by 0.06 eV. An anneal by a learned potential, of 32 ps at up to 900 K, then led to a deeper site in two, by 0.12 and 0.18 eV (9 and 15% of the long-range barrier), or in all six, by up to 0.5, if changes that span the cell count. None of those cells was of lowered density. Some of a site's depth in a hybrid may be a gain of the film's that r²SCAN lacks. The remaining tests were of defects at single sites in such films. Forms in five compositions were relaxed again in cells eight times as large, in r²SCAN at the lower cutoff and with no new search. Some bare vacancies then gave their electrons to the band, and fell by 0.4 to 1.5 eV (30% of r²SCAN's gap or more), so the small cell can hold forms that a film wouldn't. They were all three neutral ones whose filled level lay within 0.3 eV of the conduction edge, three of 13 from there to 0.7, and seven of nine at +1 within 0.6, but none of 13 deeper forms. With electrons kept at the defect, 39 levels moved by 0.05 eV (root mean square; 4% of that gap), and 81 formation energies by 0.06, but 20 others, in which more than five atoms move over 0.5 Å, by 0.18 (15%). At the same structures, 16 r²SCAN levels differed in VASP by 0.04 eV, and 40 formation energies by 0.07 (root mean squares; 3 and 5% of the gap). From each method's conduction edge, 29 levels lay on average 0.57 eV higher in r²SCAN than in the RPA with G₀W₀'s edge, and 0.40 higher in HSE06 (19 and 14% of G₀W₀'s gap). DD-PBE0's and HISS's differed from the RPA's by 2 and 5% of it (root mean squares), though their gaps are 17% wider. Those tests were made before the hydroxyl was searched at −1. With about twice the starts its energy stayed within 0.05 eV at 17 of 24 sites, fell at six, by up to 0.3 eV (about 25% of r²SCAN's gap), and rose at one, by 0.4. A site then also starts from the whole cell's other minima, which lowered about one in eight, by a median of 0.3 eV and up to 1.2. Others may be missed by as much. In cells eight times as large, 20 forms with two electrons trapped beside one H were relaxed again too. Five of the nine whose filled level lay over r²SCAN's conduction edge or within 0.3 eV of it gave them to the band, but none of 11 deeper ones. With their electrons kept, their levels moved by 0.05 eV (root mean square; 3% of r²SCAN's gap). With the hydroxyl, 13 r²SCAN levels differed in VASP by 0.02 eV (2% of the gap), and 11 lay on average 0.57 eV over the RPA's, HSE06's 0.36 over, DD-PBE0's 0.04 under and HISS's 0.06 over (19, 12, 1 and 2% of G₀W₀'s gap). The correction for images puts its whole charge at the H, which by a model of two point charges lowers its level by about 0.02 eV.", "lab_check": "We found no measured thermodynamic level or formation energy of this defect in an amorphous film, so those and their trends with composition are unchecked. r²SCAN and HSE06 make H a shallow donor in crystalline ZnO, In₂O₃ and β-Ga₂O₃, as H or muonium is observed to be, while DD-PBE0 and HISS put its (+1/−1) level 0.3 eV under β-Ga₂O₃'s conduction edge. In dense amorphous InGaZnO₄ each method makes the lowest H⁺ stabler than the lowest H⁻ up to the conduction edge, in all eight cells, and in HSE06 no neutral atom was stable at any of 58 sites, as measured carriers and muons imply. A hydroxyl beside two trapped electrons, which was searched after that check, is stabler than the cell's lowest H⁺ at the edge in one of them in DD-PBE0 and HISS, and in none in r²SCAN or HSE06. With no bar set, H⁻'s filled level there (at the 50 or so sites where it stood out from the valence band) was on average 27% shallower in HSE06 than a measured state that grows with H but may be OH's, and 3 to 6% deeper in HISS and DD-PBE0. Five of hydrogen's harmonic wavenumbers in crystalline ZnO and In₂O₃ were 5.3% from measured ones in r²SCAN (root mean square, with the stretches' anharmonicity taken out), which just misses our bar of 5%. HSE06's gap of amorphous InGaZnO₄ is 21% under measured ones, and DD-PBE0's and HISS's are 8 to 9% over.", "cell": {"name": "cell 1", "atoms": "Ga24 Zn48 O84", "side_Å": 12.56, "film's_density_g/cm³": 5.14, "defects_per_cm³": "5e+20"}, "table_in_r²SCAN": {"columns": "the O and its metals; and at its lowest minimum, H's distances to that O and to the next in Å, the furthest move of an atom of the film in Å, and the energy. Energies are in eV, over the table's lowest.", "rows": ["72 Ga2Zn 1.034 1.52 0.6 0.79", "73 GaZn3 0.986 1.97 0.9 0.80", "74 Ga2Zn 0.997 1.97 0.4 0.91", "75 Ga2Zn2 0.977 2.09 0.5 0.66", "76 GaZn3 1.012 1.64 0.7 1.36", "78 GaZn3 0.980 2.06 1.0 1.38", "79 Zn4 0.972 2.24 0.8 0.10", "80 Zn3 0.980 1.98 0.6 0.20", "81 Ga3 1.002 1.83 0.6 0.97", "82 GaZn2 0.970 2.75 0.4 0.77", "83 GaZn3 0.973 2.18 1.1 0.77", "84 Ga2Zn 0.970 2.47 1.1 0.72", "85 Ga3 0.981 1.87 0.4 0.73", "86 Zn4 0.971 2.33 1.3 0.01", "87 GaZn2 0.983 2.05 0.3 0.27", "88 GaZn2 0.978 2.12 0.5 0.56", "89 GaZn3 0.972 2.51 2.4 0.42", "90 GaZn3 1.009 1.71 0.7 0.54", "91 GaZn2 0.984 1.69 1.1 0.23", "92 Zn4 0.984 1.91 1.1 0.68", "93 Ga2Zn2 0.978 1.97 1.1 0.47", "94 Zn3 0.978 2.23 0.2 0.22", "95 GaZn2 0.970 2.79 0.3 0.70", "96 GaZn2 1.032 1.49 0.6 0.46", "97 Ga2Zn2 1.001 1.72 0.4 1.27", "98 GaZn3 0.976 2.12 0.7 1.25", "99 GaZn3 0.989 1.73 1.1 0.07", "100 GaZn3 0.994 1.85 1.5 0.68", "101 GaZn3 0.994 1.86 1.4 0.36", "102 GaZn3 0.995 1.80 0.9 0.49", "103 GaZn2 0.997 1.65 1.4 0.01", "104 GaZn3 0.982 2.00 1.2 0.94", "105 GaZn2 1.037 1.57 0.5 0.30", "106 GaZn3 0.992 1.77 0.5 0.87", "107 GaZn3 0.982 2.06 1.3 0.74", "108 GaZn2 1.022 1.63 0.6 0.53", "109 Zn4 0.974 2.28 0.7 1.13", "110 Zn3 0.965 3.10 0.6 0.07", "111 Ga2Zn 1.004 1.67 0.5 0.85", "112 Ga2Zn2 0.981 1.97 1.1 1.03", "113 GaZn3 0.970 2.15 0.8 0.61", "114 Ga2Zn 0.995 1.97 0.4 0.66", "115 Zn4 1.032 1.55 1.3 0.72", "116 GaZn3 1.010 1.64 0.9 0.66", "117 Ga2Zn 0.978 2.35 2.5 0.46", "118 GaZn2 0.987 1.91 1.9 0.02", "119 GaZn2 0.972 2.63 0.3 0.70", "120 GaZn2 0.974 2.25 0.3 0.66", "121 Ga2Zn 0.979 1.95 0.9 0.62", "122 Zn4 0.985 1.90 0.8 0.60", "123 GaZn3 0.973 2.06 1.2 0.37", "124 GaZn2 0.971 2.60 0.5 0.44", "125 GaZn3 0.982 1.93 0.8 1.38", "126 GaZn3 0.973 2.66 0.7 1.27", "127 Ga2Zn 0.996 1.80 0.6 0.93", "128 GaZn3 0.971 2.43 1.3 0.95", "129 Zn4 1.002 1.61 0.8 0.63", "130 Zn4 0.970 2.40 1.2 0.32", "131 Ga2Zn 0.983 2.16 0.5 1.19", "132 Ga2Zn2 0.980 1.93 1.2 0.84", "133 GaZn2 0.983 1.98 0.2 0.01", "134 Zn4 0.994 1.75 0.6 0.14", "135 Ga2Zn 1.032 1.50 1.2 0.74", "136 Ga2Zn2 1.008 1.66 1.2 0.51", "137 Ga2Zn 0.986 1.91 1.0 0.92", "138 GaZn2 0.985 1.77 1.5 0.05", "139 Zn4 0.981 1.89 1.3 0.51", "140 Ga2Zn 0.977 2.21 0.5 1.12", "141 GaZn3 1.003 1.63 1.1 1.26", "142 GaZn3 1.049 1.54 0.7 1.72", "143 GaZn3 0.972 2.17 1.1 0.35", "144 GaZn2 1.008 1.72 0.7 0.55", "145 GaZn2 0.970 2.44 0.6 0.00", "146 Zn4 0.983 1.86 1.1 0.25", "147 Ga3 0.976 2.02 1.0 0.61", "148 Ga2Zn2 1.004 1.65 0.5 1.08", "149 Zn4 0.971 2.44 0.6 0.81", "150 GaZn2 1.032 1.58 0.6 0.39", "151 GaZn2 0.995 1.64 0.6 0.77", "152 Ga2Zn 0.992 1.86 0.8 1.20", "153 GaZn3 1.024 1.56 0.8 0.29", "154 Ga2Zn 0.973 2.63 0.9 0.96", "155 Ga3 1.030 1.49 0.8 0.87"], "mean_eV": 0.66, "standard_deviation_eV": 0.38, "mean_by_metals_eV": {"Zn3": "0.16 at 3 sites", "GaZn2": "0.39 at 19 sites", "Zn4": "0.49 at 12 sites", "Ga3": "0.80 at 4 sites", "GaZn3": "0.81 at 24 sites", "Ga2Zn2": "0.84 at 7 sites", "Ga2Zn": "0.86 at 14 sites"}}, "O_on_which_no_minimum_was_kept": {"Ga2Zn2": 1}, "cell's_gap_eV": {"r²SCAN": 1.54, "HSE06": 2.8, "DD-PBE0": 4.03, "HISS": 3.71, "HSE06, relaxed": 2.83}, "lowest_at_charge_+1": [{"site": "O 145 (GaZn2)", "its_metals_in_the_perfect_film_(and_how_many_O_each_has)": "Ga at 1.84 Å (4 O), Zn at 1.92 Å (3 O), Zn at 1.97 Å (4 O)", "hydrogen_is": "a hydroxyl", "hydrogen": [{"nearest_O_Å": 0.97, "next_O_Å": 2.45, "between_those_O_Å": 3.14, "nearest_O's_metals": "Zn at 2.00 Å (3 O), Zn at 2.11 Å (4 O), Ga at 2.32 Å (5 O)", "Bader_charge_e": 0.59}], "H's_wavenumbers_cm⁻¹": [3700, 830, 722], "film's_change": {"furthest_move": "Ga by 0.57 Å", "move_over_0.5_Å": "1 Ga", "bonds_made": "1 Ga–O"}, "atoms_within_3.5_Å_xyz": "H 0.00 0.00 0.00; O 0.07 -0.95 0.16; Zn -1.78 -1.62 -0.23; O -1.44 1.15 -1.60; Zn 0.67 -1.21 2.17; Ga 1.12 -1.80 -1.74; O -0.92 1.68 1.95; O 2.45 -0.68 -1.18; O -0.54 -1.53 -2.61; Ga -0.72 0.26 -3.06; O -1.15 -1.19 2.92; O -3.37 -0.75 -0.22; O 1.35 0.42 3.19; Zn 0.92 2.30 2.46", "formation_energy_eV": {"r²SCAN": -0.69, "HSE06": -0.41, "DD-PBE0": 0.1, "HISS": 0.01, "HSE06, relaxed": -0.41}}, {"site": "O 103 (GaZn2)", "its_metals_in_the_perfect_film_(and_how_many_O_each_has)": "Ga at 1.81 Å (4 O), Zn at 1.89 Å (4 O), Zn at 1.97 Å (4 O)", "hydrogen_is": "a hydroxyl", "hydrogen": [{"nearest_O_Å": 0.996, "next_O_Å": 1.66, "between_those_O_Å": 2.65, "nearest_O's_metals": "Ga at 1.86 Å (4 O), Zn at 1.95 Å (4 O)", "Bader_charge_e": 0.63}], "H's_wavenumbers_cm⁻¹": [3076, 1314, 808], "film's_change": {"furthest_move": "Zn by 1.42 Å", "move_over_0.5_Å": "4 Zn and 1 O", "bonds_broken": "4 Zn–O", "bonds_made": "2 Zn–O"}, "atoms_within_3.5_Å_xyz": "H 0.00 0.00 0.00; O -0.03 0.94 0.33; O 0.22 -1.59 -0.39; Ga 0.76 1.02 2.01; Zn -0.81 1.91 -1.18; Ga 1.35 -1.97 1.06; O 0.96 -0.75 2.53; Ga -1.47 -2.35 -0.67; O -2.52 1.19 -1.47; O 0.54 1.76 -2.65; O 2.85 1.43 -0.97; O -1.88 -1.65 -2.34; Zn 1.32 -2.42 -2.04; Ga 2.16 0.83 -2.55", "formation_energy_eV": {"r²SCAN": -0.68, "HSE06": -0.43, "DD-PBE0": 0.05, "HISS": -0.13, "HSE06, relaxed": -0.42}}, {"site": "O 133 (GaZn2)", "its_metals_in_the_perfect_film_(and_how_many_O_each_has)": "Ga at 1.81 Å (4 O), Zn at 1.92 Å (4 O), Zn at 1.94 Å (4 O)", "hydrogen_is": "a hydroxyl", "hydrogen": [{"nearest_O_Å": 0.983, "next_O_Å": 1.98, "between_those_O_Å": 2.89, "nearest_O's_metals": "Ga at 1.94 Å (4 O), Zn at 2.06 Å (4 O), Zn at 2.20 Å (4 O)", "Bader_charge_e": 0.61}], "H's_wavenumbers_cm⁻¹": [3425, 1016, 938], "film's_change": {"furthest_move": "O by 0.25 Å"}, "atoms_within_3.5_Å_xyz": "H 0.00 0.00 0.00; O 0.11 0.79 0.57; O -0.62 -0.91 -1.65; Ga -0.24 2.23 -0.68; Zn 1.96 0.53 1.42; O -2.24 -0.69 1.03; Ga -2.22 -1.11 -0.77; Zn -1.25 0.42 2.26; Zn 0.03 0.44 -2.88; O 1.69 -1.21 2.06; O 0.89 2.01 -2.07; O -1.94 1.99 -1.23", "formation_energy_eV": {"r²SCAN": -0.68, "HSE06": -0.44, "DD-PBE0": 0.06, "HISS": -0.08, "HSE06, relaxed": -0.42}}, {"site": "O 86 (Zn4)", "its_metals_in_the_perfect_film_(and_how_many_O_each_has)": "Zn at 1.93 Å (4 O), Zn at 2.01 Å (4 O), Zn at 2.03 Å (4 O), Zn at 2.27 Å (4 O)", "hydrogen_is": "a hydroxyl", "hydrogen": [{"nearest_O_Å": 0.971, "next_O_Å": 2.34, "between_those_O_Å": 3.21, "nearest_O's_metals": "Zn at 2.02 Å (4 O), Zn at 2.08 Å (5 O)", "Bader_charge_e": 0.58}], "H's_wavenumbers_cm⁻¹": [3652, 816, 732], "film's_change": {"furthest_move": "Zn by 1.28 Å", "move_over_0.5_Å": "3 Zn", "bonds_broken": "4 Zn–O", "bonds_made": "2 Zn–O"}, "atoms_within_3.5_Å_xyz": "H 0.00 0.00 0.00; O 0.27 0.84 -0.40; O -1.32 -1.93 -0.08; Zn -0.11 2.24 1.08; Zn 2.20 1.44 -0.33; Zn -2.08 -0.98 -1.60; O -1.58 1.21 2.02; Zn 1.33 -0.96 -2.41; O 1.70 -2.27 -1.10; O -0.52 -1.71 -2.53; Zn -1.88 2.01 -1.48; O -2.99 0.52 -0.93; Ga -0.10 -3.01 -1.17; Zn 2.86 -1.51 0.33; O -0.84 -1.58 2.80; Ga -2.10 -2.12 1.57; Zn -3.22 0.54 1.02; O 1.99 2.48 1.31", "formation_energy_eV": {"r²SCAN": -0.68, "HSE06": -0.42, "DD-PBE0": 0.05, "HISS": -0.14, "HSE06, relaxed": -0.41}}], "lowest_H⁻_at_charge_−1,_from_161_starts": [{"hydrogen_is": "H on metal", "hydrogen": [{"nearest_O_Å": 2.597, "its_metals": "Zn at 1.60 Å (3 O), Zn at 1.76 Å (3 O)", "Bader_charge_e": -0.39}], "H's_wavenumbers_cm⁻¹": [1613, 1048, 551], "film's_change": {"furthest_move": "O by 1.11 Å", "move_over_0.5_Å": "2 O and 1 Zn", "bonds_broken": "4 Zn–O", "bonds_made": "1 Ga–O"}, "atoms_within_3.5_Å_xyz": "H 0.00 0.00 0.00; Zn 0.56 1.50 -0.01; Zn 1.30 -1.19 0.08; O -2.08 0.76 -1.36; O 1.19 1.53 1.92; O 0.34 -2.56 -0.91; Zn -0.75 1.17 2.48; O 2.59 -0.63 -1.23; O -2.51 0.53 1.62; O 1.65 -1.75 1.93; O 1.93 2.12 -1.33; Zn -2.35 -1.08 -1.88; O 0.51 0.49 -3.15; Ga -3.03 1.36 0.05; Zn -1.06 1.58 -2.75; O -0.98 -2.65 1.80; Ga 2.20 0.61 -2.50; O -0.07 3.34 0.56; Ga -1.02 -3.25 0.09", "formation_energy_eV": {"r²SCAN": 0.29, "HSE06": 0.12, "DD-PBE0": -0.42, "HISS": -0.32, "HSE06, relaxed": 0.09}}, {"hydrogen_is": "H on metal", "hydrogen": [{"nearest_O_Å": 2.547, "its_metals": "Zn at 1.57 Å (3 O), Ga at 1.76 Å (4 O)", "Bader_charge_e": -0.44}], "H's_wavenumbers_cm⁻¹": [1917, 766, 552], "film's_change": {"furthest_move": "O by 0.79 Å", "move_over_0.5_Å": "1 O", "bonds_broken": "1 Zn–O"}, "atoms_within_3.5_Å_xyz": "H 0.00 0.00 0.00; Zn 0.52 -0.97 -1.12; Ga 0.15 1.59 0.75; O -1.64 1.94 0.26; O 1.71 1.93 -0.17; O 0.52 0.80 2.41; O 0.53 -2.74 -0.23; O -1.01 -1.00 -2.43; Ga -2.96 1.24 -0.78; O 1.73 -1.48 -2.57; Zn 2.03 1.97 -2.02", "formation_energy_eV": {"r²SCAN": 0.42, "HSE06": 0.21, "DD-PBE0": -0.33, "HISS": -0.26, "HSE06, relaxed": 0.19}}], "level_(+1/−1)_with_H⁻_alone_at_−1,_from_the_conduction_edge_eV": {"r²SCAN": 0.49, "HSE06": 0.28, "DD-PBE0": -0.23, "HISS": -0.09, "HSE06, relaxed": 0.26}, "methods_agree_on_its_sign": false, "lowest_hydroxyls_beside_two_trapped_electrons_at_charge_−1,_from_375_starts": [{"hydrogen_is": "a hydroxyl", "hydrogen": [{"nearest_O_Å": 1.007, "next_O_Å": 1.65, "between_those_O_Å": 2.61, "nearest_O's_metals": "Ga at 1.89 Å (4 O), Ga at 2.05 Å (5 O)", "Bader_charge_e": 0.63}], "trapped_electrons": {"of_the_highest_filled_level": "Ga with 3 O has 23% (and gains 0.69 e), Zn with 3 O has 22% (and gains 0.49 e)", "closest_of_those_metals": "Ga–Zn at 2.36 Å, against 3.14 in the perfect film"}, "H's_wavenumbers_cm⁻¹": [2916, 1244, 979], "film's_change": {"furthest_move": "O by 1.03 Å", "move_over_0.5_Å": "1 O and 1 Ga", "bonds_broken": "1 Ga–O and 1 Zn–O"}, "atoms_within_3.5_Å_xyz": "H 0.00 0.00 0.00; O -0.45 0.59 0.68; O 0.98 -1.18 -0.59; Ga 0.98 0.79 1.90; O -2.02 -1.47 -0.16; Ga -0.34 -2.49 -0.03; Ga -2.47 0.29 0.65; O 2.59 0.53 1.02; Zn 2.82 -1.20 0.07; O 0.63 2.56 -1.67; Zn 1.42 -1.37 -2.44; O -0.06 -2.56 1.83; Zn 0.33 3.13 0.16; Zn -1.43 2.08 -1.98; O -2.92 1.22 -0.91; O 0.94 2.63 2.06", "formation_energy_eV": {"r²SCAN": 0.32, "HSE06": 0.12, "DD-PBE0": -0.35, "HISS": -0.12, "HSE06, relaxed": 0.1}}, {"hydrogen_is": "a hydroxyl", "hydrogen": [{"nearest_O_Å": 1.009, "next_O_Å": 1.61, "between_those_O_Å": 2.59, "nearest_O's_metals": "Ga at 1.85 Å (4 O), Zn at 1.94 Å (5 O)", "Bader_charge_e": 0.64}], "trapped_electrons": {"of_the_highest_filled_level": "Zn with 2 O has 26% (and gains 0.66 e), Zn with 3 O has 21% (and gains 0.47 e)", "closest_of_those_metals": "Zn–Zn at 2.36 Å, against 3.82 in the perfect film"}, "H's_wavenumbers_cm⁻¹": [2821, 1107, 1025], "film's_change": {"furthest_move": "O by 1.34 Å", "move_over_0.5_Å": "2 O and 3 Zn", "bonds_broken": "5 Zn–O", "bonds_made": "3 Zn–O"}, "atoms_within_3.5_Å_xyz": "H 0.00 0.00 0.00; O 0.31 0.89 0.35; O -0.57 -1.50 -0.11; Zn 0.93 -1.68 1.44; Zn -1.10 1.98 1.13; Ga 1.42 2.10 -0.52; O 0.23 -0.28 -2.63; Ga -0.33 -1.88 -1.87; Zn -2.02 -1.56 1.13; O 2.34 -1.55 0.10; Zn -1.06 1.14 -2.40; O -2.40 0.33 1.58; O -0.68 -1.53 2.64", "formation_energy_eV": {"r²SCAN": 0.33, "HSE06": 0.12, "DD-PBE0": -0.35, "HISS": -0.06, "HSE06, relaxed": 0.1}, "notes": ["The film doesn't go back once this form is undone, but in r²SCAN stays 0.15 eV over where it began, which could hide a gain of its own."]}, {"hydrogen_is": "a hydroxyl", "hydrogen": [{"nearest_O_Å": 0.978, "next_O_Å": 1.83, "between_those_O_Å": 2.77, "nearest_O's_metals": "Zn at 1.95 Å (4 O), Zn at 2.10 Å (5 O), Zn at 2.10 Å (3 O)", "Bader_charge_e": 0.6}], "trapped_electrons": {"of_the_highest_filled_level": "Zn with 2 O has 18% (and gains 0.65 e), Zn with 3 O has 15% (and gains 0.37 e), Zn with 3 O has 9% (and gains 0.22 e)", "closest_of_those_metals": "Zn–Zn at 2.39 Å, against 2.74 in the perfect film"}, "H's_wavenumbers_cm⁻¹": [3456, 954, 926], "film's_change": {"furthest_move": "O by 2.28 Å", "move_over_0.5_Å": "3 O and 6 Zn", "bonds_broken": "7 Zn–O", "bonds_made": "1 Ga–O and 6 Zn–O"}, "atoms_within_3.5_Å_xyz": "H 0.00 0.00 0.00; O 0.02 -0.10 -0.97; O -0.51 -0.32 1.73; Zn -1.84 -0.12 -1.54; Ga -0.42 -2.18 1.31; Zn 1.18 1.45 -1.79; Zn 1.33 -1.60 -1.64; O 0.93 -2.66 0.14; Ga 0.88 0.30 2.81; Zn 0.41 2.93 0.01; Ga -2.54 -0.12 1.58; O -2.96 0.60 -0.10; O 2.42 -0.16 1.84; O -2.20 -2.03 0.90; O 2.33 -0.03 -2.32; Zn 2.76 -1.87 0.87", "formation_energy_eV": {"r²SCAN": 0.45, "HSE06": 0.25, "DD-PBE0": -0.22, "HISS": 0.03, "HSE06, relaxed": 0.23}}], "that_level_with_the_lower_of_H⁻_and_a_hydroxyl_beside_two_trapped_electrons_eV": {"r²SCAN": 0.49, "HSE06": 0.28, "DD-PBE0": -0.23, "HISS": -0.09, "HSE06, relaxed": 0.26}, "methods_agree_on_that_one's_sign": false, "notes": ["The defect was undone at 79 minima of charge +1, and the film gained under 0.05 eV at each."], "run_times": ["rough r²SCAN relaxations of a search, in our DFT code, 71 runs (156 to 157 atoms): 7 to 53 s each on one H200.", "r²SCAN single points at the search's sites, with the search for lower states, in our DFT code, 4 runs (157 atoms): 57 to 71 s each on one H200.", "r²SCAN single points at the search's sites, with the search for lower states, in our DFT code (157 atoms): 17 s on one H100.", "r²SCAN relaxation and single point, in our DFT code, 10 runs (156 to 157 atoms): 11 to 16 s each on one H200.", "single points in HSE06, DD-PBE0, HISS, with the search for lower states, in our DFT code, 20 runs (156 to 157 atoms): 33 to 58 s each on one H200.", "HSE06 relaxation and single point, in our DFT code, 10 runs (156 to 157 atoms): 17 to 34 s each on one H200.", "single points in r²SCAN, HSE06, DD-PBE0, HISS, with the search for lower states, in our DFT code (156 atoms): 92 s on one H200.", "single points in HSE06, with the search for lower states, in our DFT code (156 atoms): 30 s on one H200.", "the whole cell's rough r²SCAN force constants, by finite differences, in our DFT code, 17 runs (157 atoms): 94 to 121 s each on one H200.", "r²SCAN saddle search and single point, in our DFT code, 10 runs (157 atoms): 11 to 15 s each on one H200.", "HSE06 saddle search and single point, in our DFT code, 10 runs (157 atoms): 20 to 27 s each on one H200.", "the molecule H₂ in each method, in our DFT code (2 atoms): 42 s on one H200.", "r²SCAN relaxation and single point, in our DFT code, 5 runs (156 to 157 atoms): 119 to 412 s each on 8 vCPUs (AMD EPYC, Intel Xeon).", "single points in HSE06, DD-PBE0, HISS, with the search for lower states, in our DFT code, 14 runs (157 atoms): 35 to 49 s each on one H100.", "HSE06 relaxation and single point, in our DFT code, 4 runs (157 atoms): 20 to 26 s each on one H100.", "the whole cell's rough r²SCAN force constants, by finite differences, in our DFT code, 11 runs (157 atoms): 106 to 171 s each on one H100.", "r²SCAN saddle search and single point, in our DFT code, 10 runs (157 atoms): 154 to 362 s each on 8 vCPUs (AMD EPYC, Intel Xeon).", "HSE06 saddle search and single point, in our DFT code, 10 runs (157 atoms): 22 to 36 s each on one H100.", "r²SCAN force constants by finite differences, in our DFT code, 9 runs (157 atoms): 9 to 18 s each on one H200.", "r²SCAN force constants by finite differences, in our DFT code, 4 runs (157 atoms): 292 to 434 s each on 8 vCPUs (AMD EPYC, Intel Xeon).", "rough r²SCAN relaxations of a search, in our DFT code, 99 runs (156 to 157 atoms): 147 to 2,388 s each on 4 vCPUs (AMD EPYC, Intel Xeon)."]}